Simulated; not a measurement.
{"formula": "Sc4As3S", "space_group": "Cmmm", "property": "Bader charges", "method": {"name": "r²SCAN, with Bader's analysis of the density", "program": "our DFT code", "known_error": "In our tests on over 100 crystals, our DFT code's and VASP's mean charges of an element differed by 0.01 e in the median, and by about 0.3 e at most, in perchlorates, where our DFT code's match a calculation with all the electrons."}, "notes": ["A Bader charge is not an oxidation state: in a salt it's usually smaller, and in an alloy it also counts how the atoms share the space.", "Our own script averages the atoms' charges, and gives any maximum of the density on a bond between two like atoms of a non-metal or metalloid to those atoms.", "Electrons between the atoms, as in an electride, count as an atom's unless the density has a maximum there."], "values": {"mean_charges_e": {"Sc": 1.68, "As": -1.73, "S": -1.5}, "mean_basin_volumes_Å3": {"Sc": 11.0, "As": 29.4, "S": 26.5}}, "structure": {"cell": {"a": 7.663, "b": 10.818, "c": 3.827}, "sites": [["Sc", "4g", 0.2505, 0, 0], ["Sc", "4j", 0, 0.2499, 0.5], ["As", "2c", 0.5, 0, 0.5], ["As", "4e", 0.25, 0.25, 0], ["S", "2d", 0, 0, 0.5]], "relaxed_in": "r²SCAN", "starting_structure": "a calculated one from the Alexandria database"}, "ground_state": {"method": "r²SCAN", "program": "our DFT code", "energy_above_hull_meV_per_atom": 3, "magnetic_order": "none"}, "run_times": {"this_property": ["Our DFT code, r²SCAN single point with Bader charges (8 atoms, 600 k-points): 19 s on 4 vCPUs (AMD EPYC)."]}}